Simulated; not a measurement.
{"formula": "Sc2CPo", "space_group": "P6_3/mmc", "property": "band gap", "method": {"name": "HSE06, without phonons or spin–orbit coupling", "program": "dft", "known_error": "In our tests HSE06 closed several narrow gaps, of up to 0.3 eV, and an optical one of 0.75 eV. A zero can also be false where the real crystal has a lower symmetry."}, "notes": ["The calculation keeps the crystal's symmetry, so it could miss a gap that needs orbitals or charges to order, or atoms to pair.", "The remaining notes are on the crystal's structure and ground state.", "Nearly all the compounds of Po from which the hull is built are copies of like elements' compounds, so a missing competing phase is likelier than usual."], "values": {"band_gap_eV": 0.0, "band_gap_with_spin_orbit_eV": null}, "structure": {"cell": {"a": 3.59, "c": 13.67}, "sites": [["Sc", "4f", "1/3", "2/3", 0.585], ["C", "2a", 0, 0, 0], ["Po", "2c", "1/3", "2/3", 0.25]], "relaxed_in": "r²SCAN", "starting_structure": "a guess, made by putting other elements into another crystal's structure, with its cell estimated from like compounds, by learned potentials and a fit to DFT's volumes"}, "ground_state": {"method": "r²SCAN", "program": "dft", "energy_above_hull_meV_per_atom": 16, "band_gap_eV": 0.0, "band_gap_with_spin_orbit_eV": 0.0, "magnetic_order": "none"}, "notes_on_the_results": {"notes": ["HSE06 with spin–orbit coupling wasn't run, since so plain a metal would have no gap with it either."]}, "run_times": {"this_property": ["HSE06 single point (8 atoms, 128 k-points): 26 s on 16 vCPUs (Intel Xeon)."]}}